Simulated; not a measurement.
{"formula": "Pu3Si2", "space_group": "P2_1/c", "property": "a calculation that gave no result", "of": {"calculation": "a slab", "settings": {"faces": 3, "most_electrons": 2100, "hybrid_electrons": 1200, "states": true, "thickness": 12, "hybrid": false}, "face": "(0 0 1)", "cut": "1 of 2"}, "method": {"name": "a slab, for the crystal as relaxed in r²SCAN", "program": "dft"}, "notes": ["The remaining notes are on the crystal's structure and ground state.", "The crystal's structure is within 0.1 Å of space group P4/mnc.", "A partly filled 5f shell has several states in r²SCAN, and a calculation can end in one that is up to 0.1 eV per atom above the lowest, with another gap and another ranking of the magnetic orders. In our tests, r²SCAN's volumes for metals with moments on plutonium ran from 6% too small to 10% too large. An order of the 5f electrons can distort a crystal far more here than it really does: in our tests it strained a cubic one by 3.5%.", "The ground state's moments on plutonium are the spins alone, without the orbital moments that spin–orbit coupling brings. The real moments on plutonium, and their order, may be quite different, and in many such metals they vanish.", "DFT can miss strong correlation in the 5f bands of plutonium, so the real states at the Fermi level may be quite different.", "r²SCAN can give a metal moments that are too large, or that the real one lacks, and can choose the wrong order."], "caution": "The crystal's structure or ground state is in some doubt; see the notes after the results.", "structure": {"cell": {"a": 7.543, "b": 7.534, "c": 11.178, "beta": 132.25}, "sites": [["Pu", "4e", 0.1605, 0.191, 0.4979], ["Pu", "4e", 0.2826, 0.0019, 0.2829], ["Pu", "4e", 0.3114, 0.6621, 0.5018], ["Si", "4e", 0.137, 0.1125, 0.7496], ["Si", "4e", 0.3626, 0.6136, 0.2499]], "relaxed_in": "r²SCAN", "starting_structure": "a calculated one from the Materials Project"}, "ground_state": {"method": "r²SCAN", "program": "dft", "energy_above_hull_meV_per_atom": 43, "magnetic_order": "ferromagnetic"}, "notes_on_the_results": {"notes": ["The slab of (0 0 1) gave no values. A run needed more time or memory than it was given.", "The remaining notes are on the crystal's structure and ground state.", "The crystal's relaxation began in space group P4/mbm with 10 atoms in the primitive cell, and didn't keep that symmetry.", "Spin–orbit coupling takes the ground state's density of states at the Fermi level from 1.07 to 1.34 per eV per atom. So large a change may come from a sharp peak, and is then unreliable."]}, "run_times": {"this_calculation": ["The learned potential PET-OMat, first guess at the structure, which DFT may not use (40 atoms): 10 s on 4 vCPUs (AMD EPYC).", "The learned potential PET-OMat, screening and relaxations of candidate slabs, 5 runs: from 44 s (at most 96 atoms, 1 face) to 2.4 min (at most 125 atoms, 5 faces) on 16 vCPUs (Intel Xeon), summing to 7.5 min.", "r²SCAN relaxation in a fixed cell, with its SCF unconverged (40 atoms, 20 k-points, spin-polarised, cell with vacuum, 3 steps): 69 min on 16 vCPUs (AMD EPYC).", "r²SCAN relaxation in a fixed cell, with its SCF unconverged, 4 runs (80 atoms, 15 k-points, spin-polarised, cell with vacuum): 60 min to 2.9 h each on 32 vCPUs, summing to 7.2 h.", "r²SCAN relaxation in a fixed cell, 2 runs (spin-polarised, cell with vacuum): 2.1 h (40 atoms, 20 k-points, 6 steps) and 5.1 h (80 atoms, 15 k-points, 4 steps) on 32 vCPUs.", "r²SCAN relaxation in a fixed cell (40 atoms, 20 k-points, spin-polarised, cell with vacuum, 4 steps): 34 min on 16 vCPUs (AMD EPYC).", "r²SCAN single point, 2 runs (40 atoms, 40 k-points, spin-polarised, cell with vacuum): 24 to 36 min each on 16 vCPUs (AMD EPYC).", "r²SCAN single point, 3 runs (spin-polarised): from 30 min (40 atoms, 240 k-points) to 6.3 h (80 atoms, 32 k-points, cell with vacuum) on 32 vCPUs, summing to 9.6 h.", "r²SCAN relaxation in a fixed cell, out of memory, 3 runs (80 atoms, 15 k-points, spin-polarised, cell with vacuum): 3 to 4 s each on 32 vCPUs, summing to 10 s.", "r²SCAN relaxation in a fixed cell, unfinished (80 atoms, 15 k-points, spin-polarised, cell with vacuum): 5.0 h on 32 vCPUs (Intel Xeon).", "r²SCAN single point, with its SCF unconverged, 2 runs (spin-polarised): 79 min (40 atoms, 288 k-points) and 1.7 h (80 atoms, 32 k-points, cell with vacuum) on 32 vCPUs.", "r²SCAN single point, out of memory, 2 runs (spin-polarised): 3 s (40 atoms, 288 k-points) and 7 s (80 atoms, 32 k-points, cell with vacuum) on 32 vCPUs (Intel Xeon).", "Together these used 1069 vCPU-hours."]}}